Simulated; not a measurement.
{"formula": "CaMn4O6", "space_group": "P2_1", "property": "refractive index and optical absorption", "method": {"name": "r²SCAN+U by independent particles, moved to HSE06's gap, without excitons, local fields, phonons or spin–orbit coupling", "program": "dft", "known_error": "We have no test on magnets, and in our tests on 54 other crystals with direct gaps over 1.2 eV, it missed the refractive index measured below the gap by 3% on average."}, "notes": ["The onsets share the error of HSE06's gap. In our tests on 44 magnetic insulators of 3d metals, HSE06 missed the measured gap, mostly an edge of absorption, by 0.7 eV on average, and was usually too wide.", "Coordinates of k are in the reciprocal axes of the conventional cell.", "The remaining notes are on the crystal's structure and ground state.", "In our tests on oxides, the gap in r²SCAN with a U missed measured ones by 0.5 eV on average, and was about as often too wide as too narrow.", "r²SCAN+U can choose the wrong magnetic order, or give one to a crystal that really has none.", "With a U, an order of the d orbitals can distort a crystal far more than it really does."], "caution": "Some of these results are doubtful; see the notes after them.", "structure": {"cell": {"a": 3.133, "b": 15.236, "c": 5.274, "beta": 102.39}, "sites": [["Ca", "2a", 0.2301, 0, 0.3156], ["Mn", "2a", 0.0361, 0.609, 0.1927], ["Mn", "2a", 0.0488, 0.3826, 0.1885], ["Mn", "2a", 0.327, 0.7067, 0.7174], ["Mn", "2a", 0.3664, 0.2937, 0.7341], ["O", "2a", 0.0153, 0.7603, 0.9658], ["O", "2a", 0.141, 0.489, 0.3627], ["O", "2a", 0.2466, 0.8249, 0.5533], ["O", "2a", 0.3612, 0.1686, 0.5502], ["O", "2a", 0.3741, 0.4107, 0.9288], ["O", "2a", 0.4012, 0.6006, 0.8991]], "relaxed_in": "r²SCAN+U (U = 1.7 eV on Mn)", "starting_structure": "a calculated one from the Materials Project"}, "values": {"refractive_index_at_long_wavelengths": 2.24, "electronic_permittivity": 5.03, "refractive_index_at_589_nm": 2.59, "refractive_index_at_589_nm_by_polarisation": {"at 43° from a": 2.09, "along b": 2.47, "at 31° from c": 3.09}, "birefringence_at_long_wavelengths": 0.475, "birefringence_at_589_nm": 1.002, "abbe_number": null, "onset_of_direct_absorption_at_1_per_μm_eV": 2.21, "onset_above_band_gap_eV": 0.09, "onset_of_direct_absorption_at_10_per_μm_eV": 2.32, "direct_absorption_at_589_nm_per_μm": 0, "efficiency_of_an_ideal_solar_cell_0.5_μm_thick_by_direct_absorption_percent": 17.6}, "ground_state": {"method": "r²SCAN+U", "program": "dft", "energy_above_hull_meV_per_atom": 34, "magnetic_order": "ferrimagnetic"}, "notes_on_the_results": {"notes": ["Every transition is moved up by 1.24 eV, which makes the least direct gap 2.18 eV, as in HSE06. The band gap in HSE06 is 2.12 eV, and without phonons nothing is absorbed between the two.", "The transition across r²SCAN+U's least direct gap, at the zone-boundary point k = (0.5, 0, −0.5), is weak: its Kane energy 2|p|²/m is 0.01 eV, as a mean over polarisations. The first transition at that point whose mean Kane energy is 1 eV or more lies 0.61 eV higher.", "The polarisations' onsets lie close together: their spread, from where one reaches 1 per μm to where all do, is 0.08 eV.", "Up to 9 eV, the mean ε₂, smoothed by 0.1 eV, has peaks of 2.7 at 2.4 eV, 3.2 at 2.9 eV, 3.5 at 6.2 eV and 4.3 at 7.8 eV.", "The mean index doesn't rise from 656 nm to 486, where it is 2.45 and 2.32, so it has no Abbe number.", "Sunlight (AM1.5G) offers 12.2 mA/cm² above the band gap of 2.12 eV, of which a film 500 nm thick on a mirror, with no reflection at its front, absorbs 10.5 by direct transitions. With only the radiative loss of a perfect absorber with that gap, a film's efficiency would be 17.6%. That is as uncertain as the absorption near the edge.", "The shift exceeds the gap that it corrects, so the strength of the absorption near the edge is uncertain. Where that absorption is strong, the index is uncertain too, even at long wavelengths. In a magnet one shift for all transitions is crude, and those within an ion's own shell, which colour many such crystals, are missing.", "The remaining notes are on the crystal's structure and ground state.", "The crystal's relaxation began in space group Cmcm with 22 atoms in the primitive cell, and didn't keep that symmetry.", "Against the structure on which the magnetic orders were first compared, the lowest one's relaxation shifts atoms by up to 0.26 Å."]}, "run_times": {"this_property": ["HSE06 single point with band energies (22 atoms, 28 k-points, bands at 10 k-points, spin-polarised): 1.8 min on 16 vCPUs (AMD EPYC).", "r²SCAN+U single point with independent-particle optics (22 atoms, 432 k-points, 216-point k-mesh for the optics, 222 bands, k·p interpolation between the k-points, spin-polarised): 5.1 min on 16 vCPUs (AMD EPYC).", "r²SCAN+U single point with independent-particle optics (22 atoms, 432 k-points, 1 k-point for the optics, 78 empty bands, spin-polarised): 3.8 min on 16 vCPUs (AMD EPYC).", "Together these used 2.8 vCPU-hours."]}}